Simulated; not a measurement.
{"formula": "SrCa2S3", "space_group": "P-3m1", "property": "refractive index and optical absorption", "method": {"name": "r²SCAN by independent particles, moved to HSE06's gap, without excitons, local fields, phonons or spin–orbit coupling", "program": "dft", "known_error": "In our tests on 54 crystals with direct gaps over 1.2 eV, it missed the refractive index measured below the gap by 3% on average, while Abbe numbers were about a quarter too high, and absorption near the edge was often only half the measured."}, "notes": ["The onsets share the error of HSE06's gap. In our tests on 150 semiconductors to which it gave 1 to 4 eV, HSE06 missed the measured gap by 0.3 eV on average, and was up to about 1 eV too narrow in ionic ones.", "The remaining notes are on the crystal's structure and ground state.", "The gap in r²SCAN is typically 20 to 30% too narrow, by our tests."], "values": {"refractive_index_at_long_wavelengths": 2.1, "electronic_permittivity": 4.42, "refractive_index_at_589_nm": 2.18, "birefringence_at_long_wavelengths": 0.001, "birefringence_at_589_nm": 0.002, "abbe_number": 20, "onset_of_direct_absorption_at_1_per_μm_eV": 4.16, "onset_above_band_gap_eV": 0.77, "onset_of_direct_absorption_at_10_per_μm_eV": 4.27, "direct_absorption_at_589_nm_per_μm": 0, "efficiency_of_an_ideal_solar_cell_0.5_μm_thick_by_direct_absorption_percent": 0.0}, "structure": {"cell": {"a": 4.109, "c": 10.075}, "sites": [["Sr", "1a", 0, 0, 0], ["Ca", "2d", "1/3", "2/3", 0.339], ["S", "1b", 0, 0, 0.5], ["S", "2d", "1/3", "2/3", 0.8215]], "relaxed_in": "r²SCAN", "starting_structure": "a calculated one from the Open Quantum Materials Database"}, "ground_state": {"method": "r²SCAN", "program": "dft", "energy_above_hull_meV_per_atom": 12, "magnetic_order": "none"}, "notes_on_the_results": {"notes": ["Every transition is moved up by 0.65 eV, which makes the least direct gap 4.16 eV, as in HSE06. The band gap in HSE06 is 3.39 eV, and without phonons nothing is absorbed between the two.", "The transition across r²SCAN's least direct gap, at M, is allowed: its Kane energy 2|p|²/m is 4.27 eV, as a mean over polarisations (4.2 across c and 4.5 along c). That is summed over the 2 transitions within about 0.03 eV of the lowest.", "Up to 11 eV, the mean ε₂, smoothed, has a peak of 7.0 at 7.4 eV."]}, "run_times": {"this_property": ["HSE06 single point (6 atoms, 72 k-points): 9 s on 16 vCPUs (AMD EPYC).", "r²SCAN single point with independent-particle optics, 2 runs (6 atoms, 144 k-points): 7 s (1 k-point for the optics, 30 empty bands) and 90 s (43 empty bands) on 4 vCPUs (AMD EPYC).", "Together these used 8.9 vCPU-minutes."]}}